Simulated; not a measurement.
{"series": "Wet etching of GeH(GeH₃)₂–H, with 1 further water molecule", "what_changes": "the etchant", "about": "These values are gathered from the members' own records, and the series may have further members that aren't given here. A pair of members is compared in the methods that have both. The methods disagree on it if two put it in opposite orders, each by more than any stated margin, and it's otherwise too close to tell if one is within that margin. Signs are counted likewise. A percentage is null where the mean size is within the margin. Agreement between methods doesn't show that they're right.", "quantities": [{"quantity": "the free-energy barrier at 25 °C, in kJ/mol, as the largest rise from the separate reactants, their complex or an intermediate", "methods_and_checks": ["Each cluster is a free molecule, whose name gives the bond that breaks after a dash, or as atoms 1 and 2 of its SMILES, and one step's rate isn't a film's etch rate. The functionals' values are def2-TZVPD single points by PySCF 2.15.1, in SMD water unless another continuum is named, on B3LYP-D4's structures, which a learned potential proposed, and with B3LYP-D4's vibrations. Any CCSD(T) is Psi4 1.11's DLPNO, with MP2's correction to the basis limit and ωB97M-V's solvation. The separate reactants are the cluster alone, and the etchant with its waters, each at 1 mol/L but for water, which is pure. Every method's barrier is along the path whose top is the lowest found by ωB97M-V, though it may start from a minimum beside that path, and every method's highest free energy is on that same path, which needn't be the lowest by the other methods. These calculations missed their check against measurements. ωB97M-V's barriers are 13 kJ/mol (17%) off on average for molecules in water, and order 49 of 53 clearly different pairs rightly, but its differences are about as far off as the measured ones are large. Against films' etch rates it's 27 kJ/mol (30%) off for Si, Ge and their compounds, and 44 (54%) too low for metals' oxides. It orders only 24 of 35 clear pairs of films rightly, and wrongly makes nitride faster than silica in dilute HF, and Ge slower than Si in H₂O₂.", {"for": ["OH⁻", "F⁻", "HF₂⁻", "HO₂⁻, as an oxidant"], "about": "The continuum alone hydrates a small ion too weakly, so with few waters the separate reactants lie too high, by tens of kJ/mol where there are none, and the levels above them are too low. The barrier can still be much higher, with so little water to carry a proton or hydrate the group that leaves."}, {"for": ["OH⁻"], "about": "Water's own path also runs in such a bath, so a barrier above water's doesn't mean that this etchant slows the step."}, {"for": ["H₂O₂, as an oxidant", "HO₂⁻, as an oxidant"], "about": "In our oxidations by peroxides, ωB97M-V is on average 14 kJ/mol (about 12% of the barrier) above CCSD(T) at 100 highest saddles whose O–O is over 1.7 Å, by up to 49, but on average level with it at 292 shorter ones. So a barrier with a long O–O is probably too high, and its choice between two mechanisms with unlike O–O lengths is unreliable."}, {"for": ["H₂O₂, as an oxidant", "HO₂⁻, as an oxidant"], "about": "The products' complex is the lowest oxidised form that was found, which may lie further steps beyond the last saddle."}], "members": [{"member": "water", "note": "Direct.", "ωB97M-V": 211.9, "PBE0-D3(BJ)": 205.3, "r²SCAN-D4": 202.0, "LC-ωPBE-D3(BJ)": 220.4, "ωB97M-V in C-PCM": 214.6}, {"member": "OH⁻", "note": "Direct.", "ωB97M-V": 99.8, "PBE0-D3(BJ)": 101.2, "r²SCAN-D4": 98.1, "LC-ωPBE-D3(BJ)": 104.7, "ωB97M-V in C-PCM": 87.6}, {"member": "F⁻", "note": "Direct.", "ωB97M-V": 149.4, "PBE0-D3(BJ)": 148.8, "r²SCAN-D4": 135.8, "LC-ωPBE-D3(BJ)": 159.0, "ωB97M-V in C-PCM": 162.4}, {"member": "HF₂⁻", "note": "Direct.", "ωB97M-V": 134.6, "PBE0-D3(BJ)": 133.9, "r²SCAN-D4": 120.9, "LC-ωPBE-D3(BJ)": 142.9, "ωB97M-V in C-PCM": 140.4}, {"member": "H₂O₂, as an oxidant", "note": "Oxidation in one step. Its record lists a doubt.", "ωB97M-V": 163.4, "PBE0-D3(BJ)": 125.6, "r²SCAN-D4": 86.9, "LC-ωPBE-D3(BJ)": 187.6, "ωB97M-V in C-PCM": 176.8}, {"member": "HO₂⁻, as an oxidant", "note": "Oxidation in one step.", "ωB97M-V": 128.7, "PBE0-D3(BJ)": 107.2, "r²SCAN-D4": 78.7, "LC-ωPBE-D3(BJ)": 151.4, "ωB97M-V in C-PCM": 130.6}], "agreement": {"margin": 4.0, "all methods": {"on_each_member's_sign": {"agree": 6, "disagree": 0}, "on_each_pair's_order": {"agree": 10, "disagree": 5}}, "PBE0-D3(BJ) against ωB97M-V": {"on_each_member's_sign": {"agree": 6, "disagree": 0}, "on_each_pair's_order": {"agree": 13, "disagree": 2}, "mean_difference": -11.0, "mean_absolute_difference_as_percent_of_the_mean_size": 7.7, "mean_absolute_difference_in_changes_between_members_as_percent_of_their_mean_size": 38.9}, "r²SCAN-D4 against ωB97M-V": {"on_each_member's_sign": {"agree": 6, "disagree": 0}, "on_each_pair's_order": {"agree": 11, "disagree": 4}, "mean_difference": -27.6, "mean_absolute_difference_as_percent_of_the_mean_size": 18.6, "mean_absolute_difference_in_changes_between_members_as_percent_of_their_mean_size": 72.8}, "LC-ωPBE-D3(BJ) against ωB97M-V": {"on_each_member's_sign": {"agree": 6, "disagree": 0}, "on_each_pair's_order": {"agree": 14, "disagree": 1}, "mean_difference": 13.0, "mean_absolute_difference_as_percent_of_the_mean_size": 8.8, "mean_absolute_difference_in_changes_between_members_as_percent_of_their_mean_size": 20.7}, "ωB97M-V in C-PCM against ωB97M-V": {"on_each_member's_sign": {"agree": 6, "disagree": 0}, "on_each_pair's_order": {"agree": 15, "disagree": 0}, "mean_difference": 4.1, "mean_absolute_difference_as_percent_of_the_mean_size": 5.5, "mean_absolute_difference_in_changes_between_members_as_percent_of_their_mean_size": 24.2}}}, {"quantity": "the path's highest free energy above the separate reactants at 25 °C, in kJ/mol", "methods_and_checks": ["Each cluster is a free molecule, whose name gives the bond that breaks after a dash, or as atoms 1 and 2 of its SMILES, and one step's rate isn't a film's etch rate. The functionals' values are def2-TZVPD single points by PySCF 2.15.1, in SMD water unless another continuum is named, on B3LYP-D4's structures, which a learned potential proposed, and with B3LYP-D4's vibrations. Any CCSD(T) is Psi4 1.11's DLPNO, with MP2's correction to the basis limit and ωB97M-V's solvation. The separate reactants are the cluster alone, and the etchant with its waters, each at 1 mol/L but for water, which is pure. Every method's barrier is along the path whose top is the lowest found by ωB97M-V, though it may start from a minimum beside that path, and every method's highest free energy is on that same path, which needn't be the lowest by the other methods. These calculations missed their check against measurements. ωB97M-V's barriers are 13 kJ/mol (17%) off on average for molecules in water, and order 49 of 53 clearly different pairs rightly, but its differences are about as far off as the measured ones are large. Against films' etch rates it's 27 kJ/mol (30%) off for Si, Ge and their compounds, and 44 (54%) too low for metals' oxides. It orders only 24 of 35 clear pairs of films rightly, and wrongly makes nitride faster than silica in dilute HF, and Ge slower than Si in H₂O₂.", {"for": ["OH⁻", "F⁻", "HF₂⁻", "HO₂⁻, as an oxidant"], "about": "The continuum alone hydrates a small ion too weakly, so with few waters the separate reactants lie too high, by tens of kJ/mol where there are none, and the levels above them are too low. The barrier can still be much higher, with so little water to carry a proton or hydrate the group that leaves."}, {"for": ["OH⁻"], "about": "Water's own path also runs in such a bath, so a barrier above water's doesn't mean that this etchant slows the step."}, {"for": ["H₂O₂, as an oxidant", "HO₂⁻, as an oxidant"], "about": "In our oxidations by peroxides, ωB97M-V is on average 14 kJ/mol (about 12% of the barrier) above CCSD(T) at 100 highest saddles whose O–O is over 1.7 Å, by up to 49, but on average level with it at 292 shorter ones. So a barrier with a long O–O is probably too high, and its choice between two mechanisms with unlike O–O lengths is unreliable."}, {"for": ["H₂O₂, as an oxidant", "HO₂⁻, as an oxidant"], "about": "The products' complex is the lowest oxidised form that was found, which may lie further steps beyond the last saddle."}], "members": [{"member": "water", "ωB97M-V": 211.9, "PBE0-D3(BJ)": 205.3, "r²SCAN-D4": 202.0, "LC-ωPBE-D3(BJ)": 220.4, "ωB97M-V in C-PCM": 214.6}, {"member": "OH⁻", "ωB97M-V": 99.8, "PBE0-D3(BJ)": 101.2, "r²SCAN-D4": 98.1, "LC-ωPBE-D3(BJ)": 104.7, "ωB97M-V in C-PCM": 87.6}, {"member": "F⁻", "ωB97M-V": 149.4, "PBE0-D3(BJ)": 148.8, "r²SCAN-D4": 135.8, "LC-ωPBE-D3(BJ)": 159.0, "ωB97M-V in C-PCM": 162.4}, {"member": "HF₂⁻", "ωB97M-V": 134.6, "PBE0-D3(BJ)": 133.9, "r²SCAN-D4": 120.9, "LC-ωPBE-D3(BJ)": 142.9, "ωB97M-V in C-PCM": 140.4}, {"member": "H₂O₂, as an oxidant", "ωB97M-V": 163.4, "PBE0-D3(BJ)": 125.6, "r²SCAN-D4": 86.9, "LC-ωPBE-D3(BJ)": 187.6, "ωB97M-V in C-PCM": 176.8}, {"member": "HO₂⁻, as an oxidant", "ωB97M-V": 128.7, "PBE0-D3(BJ)": 107.2, "r²SCAN-D4": 78.7, "LC-ωPBE-D3(BJ)": 151.4, "ωB97M-V in C-PCM": 130.6}], "agreement": {"margin": 4.0, "all methods": {"on_each_member's_sign": {"agree": 6, "disagree": 0}, "on_each_pair's_order": {"agree": 10, "disagree": 5}}, "PBE0-D3(BJ) against ωB97M-V": {"on_each_member's_sign": {"agree": 6, "disagree": 0}, "on_each_pair's_order": {"agree": 13, "disagree": 2}, "mean_difference": -11.0, "mean_absolute_difference_as_percent_of_the_mean_size": 7.7, "mean_absolute_difference_in_changes_between_members_as_percent_of_their_mean_size": 38.9}, "r²SCAN-D4 against ωB97M-V": {"on_each_member's_sign": {"agree": 6, "disagree": 0}, "on_each_pair's_order": {"agree": 11, "disagree": 4}, "mean_difference": -27.6, "mean_absolute_difference_as_percent_of_the_mean_size": 18.6, "mean_absolute_difference_in_changes_between_members_as_percent_of_their_mean_size": 72.8}, "LC-ωPBE-D3(BJ) against ωB97M-V": {"on_each_member's_sign": {"agree": 6, "disagree": 0}, "on_each_pair's_order": {"agree": 14, "disagree": 1}, "mean_difference": 13.0, "mean_absolute_difference_as_percent_of_the_mean_size": 8.8, "mean_absolute_difference_in_changes_between_members_as_percent_of_their_mean_size": 20.7}, "ωB97M-V in C-PCM against ωB97M-V": {"on_each_member's_sign": {"agree": 6, "disagree": 0}, "on_each_pair's_order": {"agree": 15, "disagree": 0}, "mean_difference": 4.1, "mean_absolute_difference_as_percent_of_the_mean_size": 5.5, "mean_absolute_difference_in_changes_between_members_as_percent_of_their_mean_size": 24.2}}}, {"quantity": "the free energy of the whole reaction with the neutral reagent, between separate molecules with no explicit water at 25 °C, in kJ/mol", "methods_and_checks": ["Each cluster is a free molecule, whose name gives the bond that breaks after a dash, or as atoms 1 and 2 of its SMILES, and one step's rate isn't a film's etch rate. The functionals' values are def2-TZVPD single points by PySCF 2.15.1, in SMD water unless another continuum is named, on B3LYP-D4's structures, which a learned potential proposed, and with B3LYP-D4's vibrations. Any CCSD(T) is Psi4 1.11's DLPNO, with MP2's correction to the basis limit and ωB97M-V's solvation. The separate reactants are the cluster alone, and the etchant with its waters, each at 1 mol/L but for water, which is pure.", "Against eight measured equilibria, ωB97M-V's net reactions are 28 kJ/mol (109%) too favourable for the four in which HF replaces a borate's OH, and 6 (47%) off on average for the rest.", {"for": ["HF"], "about": "Against the NBS tables (Wagman et al., J. Phys. Chem. Ref. Data 11, Suppl. 2, 1982), ωB97M-V in SMD hydrates a lone HF 14 kJ/mol (43%) too weakly, and a water 4 kJ/mol (16%) too strongly, which by itself makes the side with HF too high."}], "members": [{"member": "water", "ωB97M-V": 6.4, "PBE0-D3(BJ)": 11.6, "r²SCAN-D4": 1.1, "LC-ωPBE-D3(BJ)": 10.6, "CCSD(T)": 9.6, "ωB97M-V in C-PCM": 5.1}, {"member": "HF", "ωB97M-V": -27.2, "PBE0-D3(BJ)": -18.7, "r²SCAN-D4": -31.8, "LC-ωPBE-D3(BJ)": -21.8, "CCSD(T)": -19.0, "ωB97M-V in C-PCM": -24.4}, {"member": "H₂O₂, as an oxidant", "ωB97M-V": -351.1, "PBE0-D3(BJ)": -346.7, "r²SCAN-D4": -348.1, "LC-ωPBE-D3(BJ)": -351.4, "CCSD(T)": -360.8, "ωB97M-V in C-PCM": -342.4}], "agreement": {"margin": 4.0, "all methods": {"on_each_member's_sign": {"agree": 2, "disagree": 0, "too_close_to_tell": 1}, "on_each_pair's_order": {"agree": 3, "disagree": 0}}, "PBE0-D3(BJ) against ωB97M-V": {"on_each_member's_sign": {"agree": 3, "disagree": 0}, "on_each_pair's_order": {"agree": 3, "disagree": 0}, "mean_difference": 6.03, "mean_absolute_difference_as_percent_of_the_mean_size": 4.7, "mean_absolute_difference_in_changes_between_members_as_percent_of_their_mean_size": 1.1}, "r²SCAN-D4 against ωB97M-V": {"on_each_member's_sign": {"agree": 2, "disagree": 0, "too_close_to_tell": 1}, "on_each_pair's_order": {"agree": 3, "disagree": 0}, "mean_difference": -2.3, "mean_absolute_difference_as_percent_of_the_mean_size": 3.4, "mean_absolute_difference_in_changes_between_members_as_percent_of_their_mean_size": 2.3}, "LC-ωPBE-D3(BJ) against ωB97M-V": {"on_each_member's_sign": {"agree": 3, "disagree": 0}, "on_each_pair's_order": {"agree": 3, "disagree": 0}, "mean_difference": 3.1, "mean_absolute_difference_as_percent_of_the_mean_size": 2.6, "mean_absolute_difference_in_changes_between_members_as_percent_of_their_mean_size": 1.6}, "CCSD(T) against ωB97M-V": {"on_each_member's_sign": {"agree": 3, "disagree": 0}, "on_each_pair's_order": {"agree": 3, "disagree": 0}, "mean_difference": 0.567, "mean_absolute_difference_as_percent_of_the_mean_size": 5.5, "mean_absolute_difference_in_changes_between_members_as_percent_of_their_mean_size": 5.0}, "ωB97M-V in C-PCM against ωB97M-V": {"on_each_member's_sign": {"agree": 3, "disagree": 0}, "on_each_pair's_order": {"agree": 3, "disagree": 0}, "mean_difference": 3.4, "mean_absolute_difference_as_percent_of_the_mean_size": 3.3, "mean_absolute_difference_in_changes_between_members_as_percent_of_their_mean_size": 2.8}}}]}